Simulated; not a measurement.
{"formula": "Ni6Rh2Zn", "space_group": "C2/m", "property": "magnetocrystalline anisotropy and orbital moments", "method": {"name": "r²SCAN with spin–orbit coupling, in the projected form, by second variation, summed by tetrahedra, without the spins' canting", "program": "dft", "known_error": "On 20 ferromagnetic metals in our tests, given their measured structures and orders, it had the measured easy direction for 16 and the anisotropy constant within a factor of two for 10, but another order can reverse its sign. r²SCAN has no unique form for spins that can tilt. On 60 random magnets with small cells, in the DFT code but with smearing, older PAW data and coarser k-meshes, the spin–orbit part in its multicollinear form, which we trust less, differed from the projected form's by a median of 21%, and had the other sign for 6."}, "notes": ["The anisotropy field is 2K/M, the magnetic hardness is √(K/μ₀M²), and the bound on the energy product is for a coercivity as large as that field.", "The anisotropy is for 0 K, and includes the dipolar energy. We haven't tested the orbital moments against measurements.", "An element's sites are numbered as they come in the structure.", "The remaining notes are on the crystal's structure and ground state.", "r²SCAN can give a metal moments that are too large, or that the real one lacks, and can choose the wrong order."], "caution": "The crystal's structure or ground state is in some doubt; see the notes after the results.", "structure": {"cell": {"a": 8.056, "b": 3.583, "c": 7.657, "beta": 108.72}, "sites": [["Ni", "4i", 0.0024, 0, 0.3397], ["Ni", "4i", 0.3353, 0, 0.1127], ["Ni", "4i", 0.3372, 0, 0.4451], ["Rh", "4i", 0.3276, 0, 0.7711], ["Zn", "2a", 0, 0, 0]], "relaxed_in": "r²SCAN", "starting_structure": "a calculated one from the Alexandria database"}, "values": {"anisotropy_constant_MJ_per_m3": 0.37, "anisotropy_energy_meV_per_magnetic_atom": 0.03, "easy_axis": "[−0.04 0 1]", "hard_axis": "b", "direction_is_clear_of_the_k_point_error": true, "anisotropy_field_T": 1.4, "magnetic_hardness_parameter": 1.05, "bound_on_the_energy_product_kJ_per_m3": 83, "spin_magnetisation_T": 0.65, "orbital_moments_μB": {"spins along [−0.04 0 1]": {"Ni1": 0.042, "Ni2": 0.057, "Ni3": 0.065, "Rh": 0.05}, "spins along [1 0 0.38]": {"Ni1": 0.056, "Ni2": 0.043, "Ni3": 0.057, "Rh": 0.052}}}, "ground_state": {"method": "r²SCAN", "program": "dft", "energy_above_hull_meV_per_atom": 41, "magnetic_order": "ferromagnetic"}, "notes_on_the_results": {"notes": ["Spin–orbit coupling is added to the collinear state by second variation. In r²SCAN the spin moments within atomic spheres are Ni1 0.81, Ni2 0.77, Ni3 0.86, Rh 0.70, Zn −0.03 μB. The magnetic atoms are taken to be those of Ni1, Ni2, Ni3 and Rh.", "The easiest direction is [−0.04 0 1]. Spins along [1 0 0.38] cost 0.0298 meV per magnetic atom more, and along b, the hardest, 0.0533. The barrier between the first two is K = 0.365 MJ/m³, to within about 0.038 from the k-points and how they are summed.", "In meV per magnetic atom, the energy along [1 0 0.38] less that along [−0.04 0 1] is made of +0.0240 from spin–orbit coupling in second variation with smearing, +0.0062 from removing the smearing and −0.0003 from the dipolar fields between the atoms (without a sample's shape). Half the change in each element's spin–orbit energy is Ni +0.0036, Rh +0.0208, Zn −0.0001. That splits what two elements cause together equally between them, and would add up to the first part if second order were exact.", "Orbital moments are means over a site's atoms, projected on orthogonalised (Löwdin) atomic orbitals, in second variation, and positive where parallel to the atom's spin.", "The dipolar part is summed over the spin density of the run without spin–orbit coupling. It leaves out each atom's field on itself, taking an atom to be all the points that lie nearest to it.", "In its projected form, r²SCAN sees the spin density only along the direction that is being tested, so a tilt of the spins away from that direction has no exchange field. Symmetry lets the spins cant when they lie along some of these directions. The projected form leaves out the energy of that canting, which can exceed the whole anisotropy, and reverse its sign.", "The finest k-mesh has 11,664 points. The directions' energies are summed on it by tetrahedra, which have no smearing but converge more slowly with the k-mesh. The density, the spin and orbital moments and the elements' shares have a Gaussian smearing of 0.1 eV. The PAW data and the cutoff, of 528 eV, are the defaults of the DFT code.", "The remaining notes are on the crystal's structure and ground state.", "The ground state leaves out spin–orbit coupling, which is strong on Rh, and can change or remove the moments, and with them the order and any gap."]}, "run_times": {"this_property": ["r²SCAN single point (9 atoms, 432 k-points, spin-polarised): 22 s on 8 vCPUs (Intel Xeon).", "NumPy and SciPy, dipolar sum over the spin density: 3 s on 8 vCPUs (Intel Xeon).", "r²SCAN single point with force-theorem magnetic anisotropy, continued from the converged state, 2 runs (9 atoms, 432 k-points, spin-polarised): 4.2 min (3,456-point k-mesh for the non-self-consistent bands) and 8.7 min (11,664-point k-mesh for the non-self-consistent bands) on 8 vCPUs (Intel Xeon).", "Together these used 1.8 vCPU-hours."]}}